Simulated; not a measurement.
{"title": "Selective deposition: H₂ [hydrogen] on what Ru(dmpd)₂ [bis(2,4-dimethylpentadienyl)ruthenium] leaves on β-Si₃N₄(0001) with 6.0 OH and 6.0 NH per nm²", "notation": "A star marks what is bound to the surface. dmpd is 2,4-dimethylpentadienyl. Where an atom is called the face's, it may be the fragment's.", "series": [{"series": "Selective deposition: H₂ [hydrogen] on what Ru(dmpd)₂ [bis(2,4-dimethylpentadienyl)ruthenium] leaves on each surface", "what_changes": "the surface"}, {"series": "Selective deposition: H₂ [hydrogen] on what each precursor leaves on β-Si₃N₄(0001) with 6.0 OH and 6.0 NH per nm²", "what_changes": "the precursor"}, {"series": "Selective deposition: each co-reactant on what Ru(dmpd)₂ [bis(2,4-dimethylpentadienyl)ruthenium] leaves on β-Si₃N₄(0001) with 6.0 OH and 6.0 NH per nm²", "what_changes": "the co-reactant"}], "method": {"slab": "The slab was cut from the bulk crystal, with five atomic planes. Its lowest layers are held at the bulk's places, and their cut bonds are capped with H. Its top was annealed with the learned potential PET-MAD-S 1.6, and r²SCAN+rVV10 then chose among several forms. It carries the product of the fastest first reaction that was found, O–H* + Ru(dmpd)₂ → O–Ru(dmpd)* + Hdmpd. For this record DFT relaxed all but the 60 held atoms of the slab's 168 (RuSi₄₅C₇H₄₆N₆₀O₉), in a periodic cell of 13.16 by 13.16 Å at 120° (1.50 nm²) that is 27.5 Å high.", "dft": "Plane-wave PAW DFT, with a cutoff of 540 eV (around which the plane waves fade out), the Γ point alone, Gaussian smearing of 0.01 eV and a dipole correction. Each gas is one molecule in a box, at the same cutoff. Structures were converged on r²SCAN+rVV10's own forces, to 0.03 eV/Å unless a doubt says otherwise, by our optimiser, in which a learned potential only chooses the next point. Each energy is then a single point with a search for lower electronic states, magnetic ones included. The values in HSE06-D3(BJ), optB88-vdW, rev-vdW-DF2 and ωB97M-V are such single points on r²SCAN+rVV10's structures, and not those methods' own minima or saddles.", "search_for_poses": "The bound state is the lowest unreacted one that the searches for reactions met, so only places near the reacting sites were tried.", "search_for_reactions": "The sorts of reaction were chosen by rule, from the molecule's groups and the face's sites. Each was searched with the potential PET-MAD (PET-MAD-S 1.6, learned from r²SCAN without spin), with D3(BJ) added, from many docked starts at a few sites of each kind, by climbing from half-made bonds and by driving them. A second search with a learned potential proposed further paths. DFT followed the likeliest paths of the likeliest sorts, going by their tops and by how firmly their products are held. A product is its own path's, and a lower one may lie at another site. A saddle has a negative curvature in DFT, and was followed down on both sides. No barrier was searched for between the gas, the bound state and a path's own start, unless its outcome or doubts say so. A lower path, or another reaction altogether, may exist.", "warnings": "The optimiser's points go through the program's interface for dynamics, which can warn of a trajectory's energy whenever the search jumps to an unrelated structure. A real change of electronic state at a given structure shows against its single point, and is then listed as a doubt.", "states": "All of these are r²SCAN+rVV10's, unless a key names another method. An atom's number is its place in the cell, and a bonded neighbour is any atom within about 1.3 times the sum of the covalent radii, which at a saddle can be a mere contact. Energies count from the surface before the step, with any arriving gas far away. An imaginary wavenumber is from DFT's curvature along a direction that the optimiser's model gave, so its size is a lower limit. Atoms' moments are Hirshfeld's. A slab's gap and edges are those of the whole thin slab at its k-points, surface states and underside included, so they aren't the material's own. Where a molecule has no bound empty level, its LUMO is a state of its box. The dipole is the whole cell's, and is positive where its positive end is on top. Positions are those of the molecule and the atoms that hold it, with the vacuum along +z."}, "known_errors": ["This method's transition states missed our check against measurements: r²SCAN+rVV10 put 18 of 19, mostly of small molecules on silicon and metals, lower against the gas than experiments do, and was off by 0.38 eV on average (76% of their mean size, or 3.7 decades in a rate at 250 °C), and rev-vdW-DF2 by 0.30 eV (59%). A second check judged r²SCAN+rVV10's mean errors by pass marks that we fixed beforehand. Its measurements are mostly of small molecules, and its desorptions mostly of weakly bound ones, near 200 K. The 55 free-energy barriers to desorption from metals were 22% off, mostly too high, which passes, but is no better than guessing one value for all (rev-vdW-DF2 was 30% off, mostly too low, and misses). Without Au and Ag r²SCAN+rVV10's error is 32%, which would miss. The 31 on bare oxides and graphite were 18% off, which passes (rev-vdW-DF2 was 29% off, and misses). The 20 prefactors of desorption were 1.5 decades off, mostly too high, which only just passes, but is no better than guessing one value for all. The 16 free-energy barriers to a first reaction on metals were 26% off, mostly too low, which misses (rev-vdW-DF2 was 26% off, mostly too low, and misses). The 14 free-energy barriers to a layer's decomposition on metals were 51% off, mostly too high, which misses, and is no better than guessing one value for all (rev-vdW-DF2 was 50% off, and misses). The worst was four times too high, in a perfect layer that left its fragments no free site, and 3 more layers gave no value. The 10 chances that a precursor reacts at a collision were 4.2 decades off, too high in 8, which misses, and is no better than guessing one value for all (rev-vdW-DF2 was 4.0 decades off, too high in 8, and misses). About half of those references are our estimates from the dose that saturates a face, whereas the calculation is for its best site. The 12 chances that H₂ or CH₄ reacts at a collision with a metal were 1.6 decades off, too high in 12, which passes (rev-vdW-DF2 was 1.0 decades off, too high in 10, and passes). The 43 full layers' densities were 27% off, which misses. On metals the outcome was right for 42 of 43 molecules that react on heating, and 18 of 27 that leave whole, which misses. Another 5 of its slowest cases hadn't ended. No rate was checked for a precursor of Mo, Ru or Hf, on a native oxide, or for any precursor on a layer.", "In r²SCAN+rVV10, 39 bound states moved by 0.02 eV on average (1% of the binding), and by 0.2 eV at most. The tops of 34 fastest reactions moved by 0.11 eV (11% of the barrier): four were lower by 0.1 to 0.5 eV, and three were higher, the worst by 0.8 and 1.2 eV. Once a slower reaction's top fell by 0.5 eV, which made it the fastest. Both searches share their potentials and their rules for sites, so they can miss the same path.", "Outside the rates, energies are electronic ones, extrapolated to no smearing, with no zero-point, thermal or entropy terms and no spin–orbit coupling. They hold for this slab and coverage, and the slab's size wasn't varied for this case.", "The face is one ideal slab, without steps, defects or impurities other than any that its description names, and it carries one such molecule in each cell.", "These are calculated steps on ideal slabs, and no forecast of whether or where a film grows, even where the methods agree. A rule that we built on such steps called 22 of 50 published cases of selective deposition rightly (44%), where always saying “no selectivity” gets 25.", "The hydroxylated Si₃N₄ slab isn't in its lowest form. The values here count from the slab as it was prepared, unless they say otherwise."], "doubts": ["The fragment is taken as given. By r²SCAN+rVV10 at 250 °C and 10 Pa it forms at 10^-3.5 s⁻¹ for each site. That first reaction has doubts of its own."], "binding": {"value": {"quantity": "adsorption energy, which is negative where it binds. With its sign turned it's the barrier to desorption, if none lies in the way of adsorption", "eV": {"r²SCAN+rVV10": -0.3, "HSE06-D3(BJ)": -0.28, "optB88-vdW": -0.18, "rev-vdW-DF2": -0.2, "ωB97M-V": -0.26}, "agreement": "The slab's 5 methods with dispersion agree on the sign, and span 0.12 eV, or 40% of r²SCAN+rVV10's value."}, "held_by": "2 bonds between its H and the face's Ru", "shortest_distances_Å": {"its H to the face's Ru": 1.68}, "its_most_stretched_bond": "H–H, by 18%", "states": {"the surface alone": {"bonded_neighbours_Å": {"Ru150": "O139 2.02, C152 2.08, C151 2.08, C157 2.11, C154 2.14, C155 2.16"}, "bader_charges_e": {"Ru150": 0.81}, "gap_eV": {"r²SCAN+rVV10": 2.23, "HSE06-D3(BJ)": 3.56}, "band_edges_from_the_vacuum_eV": {"r²SCAN+rVV10": {"highest_filled": -4.81, "lowest_empty": -2.58}, "HSE06-D3(BJ)": {"highest_filled": -5.64, "lowest_empty": -2.08}}, "dipole_e_Å": -0.83}, "the free molecule": {"bonded_neighbours_Å": {"H169": "H170 0.74", "H170": "H169 0.74"}, "bader_charges_e": {"H169": 0.0, "H170": 0.0}, "homo_lumo_gap_eV": {"r²SCAN+rVV10": 10.91, "HSE06-D3(BJ)": 11.49}}, "the bound molecule": {"bonded_neighbours_Å": {"Ru150": "H170 1.68, H169 1.74, C151 2.06, C155 2.12, C157 2.15, C152 2.17, C154 2.19, O139 2.15", "H169": "H170 0.88, Ru150 1.74", "H170": "H169 0.88, Ru150 1.68"}, "bader_charges_e": {"Ru150": 0.85, "H169": -0.06, "H170": 0.04, "sum over the atoms from the gas": -0.02}, "gap_eV": {"r²SCAN+rVV10": 2.67, "HSE06-D3(BJ)": 4.0}, "dipole_e_Å": -0.54}}, "vibrations": {"method": "r²SCAN+rVV10, harmonic, with imaginary wavenumbers written as negative", "moving_atoms": "H2", "zero_point_energy_less_the_reactants_eV": 0.17, "wavenumbers_per_cm": [2741, 1835, 1027, 631, 539, 438]}, "positions_Å": "Ru150 -3.69 16.16 15.97; H169 -4.20 17.70 15.36; H170 -3.86 17.82 16.16"}, "reactions": [{"sort": "transfer of its hydrogen to the fragment's dmpd", "equation": "Ru(dmpd)* + H₂ → RuH* + Hdmpd", "reacting_bonds": {"where_the_path's_search_began": "at the grafted Ru, with the molecule's hydrogen going straight to the dmpd", "bonds_to_form": ["H170–C151", "Ru150–H169"], "bonds_to_break": ["H169–H170"], "bonds_free_to_break_or_stay": ["Ru150–C151", "Ru150–C152", "Ru150–C154", "Ru150–C155", "Ru150–C157"]}, "outcome": "Two saddles were found on the path. The product has a lower form, which a learned potential found and DFT relaxed, and the way to it wasn't calculated.", "doubts": ["Some of these results are doubtful; see the notes after them."], "values": [{"quantity": "barrier, from the bound molecule to the highest later saddle", "eV": {"r²SCAN+rVV10": 0.29, "HSE06-D3(BJ)": 0.28, "optB88-vdW": 0.27, "rev-vdW-DF2": 0.25, "ωB97M-V": 0.39}, "agreement": "The slab's 5 methods with dispersion span 0.14 eV, or 48% of r²SCAN+rVV10's value."}, {"quantity": "energy of the highest later saddle, from the reactants apart", "eV": {"r²SCAN+rVV10": -0.01, "HSE06-D3(BJ)": 0.0, "optB88-vdW": 0.1, "rev-vdW-DF2": 0.05, "ωB97M-V": 0.13}, "agreement": "The slab's 5 methods with dispersion lie on both sides of zero, and span 0.14 eV."}, {"quantity": "energy of an earlier saddle, which the molecule crosses as it binds, from the reactants apart", "eV": {"r²SCAN+rVV10": 0.13, "HSE06-D3(BJ)": 0.18, "optB88-vdW": 0.15, "rev-vdW-DF2": 0.21, "ωB97M-V": 0.1}, "agreement": "The slab's 5 methods with dispersion agree on the sign, and span 0.11 eV, or 85% of r²SCAN+rVV10's value."}, {"quantity": "reaction energy with all the products on the surface, from the reactants apart", "eV": {"r²SCAN+rVV10": -0.19, "HSE06-D3(BJ)": -0.21, "optB88-vdW": -0.08, "rev-vdW-DF2": -0.1, "ωB97M-V": -0.1}, "agreement": "The slab's 5 methods with dispersion agree on the sign, and span 0.13 eV, or 68% of r²SCAN+rVV10's value."}, {"quantity": "reaction energy with the by-product in the gas, from the reactants apart", "eV": {"r²SCAN+rVV10": 2.68, "HSE06-D3(BJ)": 2.34, "optB88-vdW": 2.92, "rev-vdW-DF2": 2.93, "ωB97M-V": 2.39}, "agreement": "The slab's 5 methods with dispersion agree on the sign, and span 0.59 eV, or 22% of r²SCAN+rVV10's value."}, {"quantity": "the same, with the product in its settled form", "eV": {"r²SCAN+rVV10": 2.17, "HSE06-D3(BJ)": 1.87, "optB88-vdW": 2.5, "rev-vdW-DF2": 2.5, "ωB97M-V": 1.94}, "agreement": "The slab's 5 methods with dispersion agree on the sign, and span 0.63 eV, or 29% of r²SCAN+rVV10's value."}, {"quantity": "desorption energy of the by-product, which includes the surface's relaxation afterwards, with no barrier searched for", "eV": {"r²SCAN+rVV10": 2.87, "HSE06-D3(BJ)": 2.55, "optB88-vdW": 3.0, "rev-vdW-DF2": 3.03, "ωB97M-V": 2.48}, "agreement": "The slab's 5 methods with dispersion agree on the sign, and span 0.55 eV, or 19% of r²SCAN+rVV10's value."}], "states": [{"state": "the path's start", "is": "a minimum", "energy_eV": 0.07, "lengths_Å": {"H170–C151": 3.52, "Ru150–H169": 3.78, "H169–H170": 0.75, "Ru150–C151": 2.1, "Ru150–C152": 2.15, "Ru150–C154": 2.12, "Ru150–C155": 2.08, "Ru150–C157": 2.08}, "bonded_neighbours_Å": {"Ru150": "O139 2.06, C155 2.08, C157 2.08, C151 2.10, C154 2.12, C152 2.15", "C151": "H159 1.08, H158 1.09, C152 1.43, Ru150 2.10", "C152": "C154 1.42, C151 1.43, C153 1.50, Ru150 2.15", "C154": "H163 1.09, C152 1.42, C155 1.44, Ru150 2.12", "C155": "C157 1.43, C154 1.44, C156 1.50, Ru150 2.08", "C157": "H167 1.08, H168 1.09, C155 1.43, Ru150 2.08", "H169": "H170 0.75", "H170": "H169 0.75"}, "bader_charges_e": {"Ru150": 0.86, "C151": -0.09, "C152": -0.07, "C154": -0.11, "C155": -0.06, "C157": -0.07, "H169": -0.01, "H170": 0.01, "sum over the atoms from the gas": 0.0}, "gap_eV": {"r²SCAN+rVV10": 2.37, "HSE06-D3(BJ)": 3.63}, "dipole_e_Å": -0.76}, {"state": "saddle 1", "is": "a saddle", "energy_eV": 0.13, "lengths_Å": {"H170–C151": 2.81, "Ru150–H169": 2.87, "H169–H170": 0.76, "Ru150–C151": 2.11, "Ru150–C152": 2.14, "Ru150–C154": 2.12, "Ru150–C155": 2.09, "Ru150–C157": 2.08}, "angles_deg": {"H169–H170–C151": 108, "Ru150–C151–H170": 55, "H170–H169–Ru150": 41, "C151–Ru150–H169": 76, "C152–Ru150–H169": 115, "C154–Ru150–H169": 142, "C155–Ru150–H169": 123, "C157–Ru150–H169": 83}, "imaginary_wavenumber_per_cm": 55, "bonded_neighbours_Å": {"Ru150": "C157 2.08, C155 2.09, C151 2.11, C154 2.12, C152 2.14, O139 2.10", "C151": "H159 1.08, H158 1.09, C152 1.42, Ru150 2.11", "C152": "C151 1.42, C154 1.43, C153 1.50, Ru150 2.14", "C154": "H163 1.09, C152 1.43, C155 1.43, Ru150 2.12", "C155": "C157 1.43, C154 1.43, C156 1.50, Ru150 2.09", "C157": "H167 1.08, H168 1.09, C155 1.43, Ru150 2.08", "H169": "H170 0.76", "H170": "H169 0.76"}, "bader_charges_e": {"Ru150": 0.87, "C151": -0.09, "C152": -0.07, "C154": -0.11, "C155": -0.06, "C157": -0.08, "H169": 0.02, "H170": -0.02}, "gap_eV": {"r²SCAN+rVV10": 2.43, "HSE06-D3(BJ)": 3.69}, "dipole_e_Å": -0.72}, {"state": "intermediate 1", "is": "a minimum", "energy_eV": -0.28, "lengths_Å": {"H170–C151": 2.43, "Ru150–H169": 1.79, "H169–H170": 0.85, "Ru150–C151": 2.13, "Ru150–C152": 2.13, "Ru150–C154": 2.2, "Ru150–C155": 2.16, "Ru150–C157": 2.07}, "bonded_neighbours_Å": {"Ru150": "H170 1.71, H169 1.79, C157 2.07, C151 2.13, C152 2.13, C155 2.16, C154 2.20, O139 2.23", "C151": "H159 1.08, H158 1.09, C152 1.42, Ru150 2.13", "C152": "C151 1.42, C154 1.44, C153 1.50, Ru150 2.13", "C154": "H163 1.08, C155 1.42, C152 1.44, Ru150 2.20", "C155": "C154 1.42, C157 1.44, C156 1.49, Ru150 2.16", "C157": "H167 1.08, H168 1.09, C155 1.44, Ru150 2.07", "H169": "H170 0.85, Ru150 1.79", "H170": "H169 0.85, Ru150 1.71"}, "bader_charges_e": {"Ru150": 0.87, "C151": -0.1, "C152": -0.07, "C154": -0.12, "C155": -0.05, "C157": -0.09, "H169": -0.02, "H170": 0.04}, "gap_eV": {"r²SCAN+rVV10": 2.86, "HSE06-D3(BJ)": 4.18}, "dipole_e_Å": -0.54, "other_bonds_since_the_reactants": "Ru150–H170 formed"}, {"state": "saddle 2", "is": "a saddle", "energy_eV": -0.01, "lengths_Å": {"H170–C151": 1.69, "Ru150–H169": 1.63, "H169–H170": 1.38, "Ru150–C151": 2.18, "Ru150–C152": 2.12, "Ru150–C154": 2.28, "Ru150–C155": 2.25, "Ru150–C157": 2.05}, "angles_deg": {"H169–H170–C151": 141, "Ru150–C151–H170": 46, "H170–H169–Ru150": 62, "C151–Ru150–H169": 98, "C152–Ru150–H169": 130, "C154–Ru150–H169": 166, "C155–Ru150–H169": 147, "C157–Ru150–H169": 109}, "imaginary_wavenumber_per_cm": 650, "bonded_neighbours_Å": {"Ru150": "H170 1.57, H169 1.63, C157 2.05, C152 2.12, C151 2.18, C155 2.25, C154 2.28, O139 2.05", "C151": "H159 1.08, H158 1.09, C152 1.43, Ru150 2.18", "C152": "C151 1.43, C154 1.44, C153 1.50, Ru150 2.12", "C154": "H163 1.09, C155 1.40, C152 1.44, Ru150 2.28", "C155": "C154 1.40, C157 1.45, C156 1.49, Ru150 2.25", "C157": "H167 1.09, H168 1.09, C155 1.45, Ru150 2.05", "H169": "Ru150 1.63", "H170": "Ru150 1.57"}, "bader_charges_e": {"Ru150": 0.86, "C151": -0.09, "C152": -0.07, "C154": -0.1, "C155": -0.05, "C157": -0.08, "H169": -0.17, "H170": 0.07}, "gap_eV": {"r²SCAN+rVV10": 2.45, "HSE06-D3(BJ)": 3.78}, "dipole_e_Å": -0.29}, {"state": "the path's end", "is": "a minimum", "energy_eV": -0.19, "lengths_Å": {"H170–C151": 1.21, "Ru150–H169": 1.62, "H169–H170": 1.87, "Ru150–C151": 2.26, "Ru150–C152": 2.1, "Ru150–C154": 2.3, "Ru150–C155": 2.24, "Ru150–C157": 2.05}, "bonded_neighbours_Å": {"Ru150": "H169 1.62, H170 1.74, O139 2.01, C157 2.05, C152 2.10, C155 2.24, C151 2.26, C154 2.30", "C151": "H158 1.09, H159 1.09, H170 1.21, C152 1.47, Ru150 2.26", "C152": "C154 1.43, C151 1.47, C153 1.50, Ru150 2.10", "C154": "H163 1.09, C155 1.40, C152 1.43, Ru150 2.30", "C155": "C154 1.40, C157 1.45, C156 1.49, Ru150 2.24", "C157": "H167 1.09, H168 1.09, C155 1.45, Ru150 2.05", "H169": "Ru150 1.62", "H170": "C151 1.21, Ru150 1.74"}, "bader_charges_e": {"Ru150": 0.9, "C151": -0.05, "C152": -0.08, "C154": -0.09, "C155": -0.05, "C157": -0.09, "H169": -0.23, "H170": 0.04}, "gap_eV": {"r²SCAN+rVV10": 2.5, "HSE06-D3(BJ)": 3.73}, "dipole_e_Å": -0.26, "other_bonds_since_the_reactants": "Ru150–H170 formed"}, {"state": "the surface after the step", "is": "a minimum", "lengths_Å": {"Ru150–H169": 1.56}, "bonded_neighbours_Å": {"Ru150": "H169 1.56, O139 1.99, O135 2.25, N98 2.45", "H169": "Ru150 1.56"}, "bader_charges_e": {"Ru150": 0.69, "H169": -0.14}, "moments_muB": {"cell": 2.0, "Ru150": 1.79}, "gap_eV": {"r²SCAN+rVV10": 1.53, "HSE06-D3(BJ)": 3.21}, "band_edges_from_the_vacuum_eV": {"r²SCAN+rVV10": {"highest_filled": -4.68, "lowest_empty": -3.15}, "HSE06-D3(BJ)": {"highest_filled": -5.54, "lowest_empty": -2.33}}, "dipole_e_Å": -1.36, "other_bonds_since_the_reactants": "N98–Ru150 and O135–Ru150 formed"}, {"state": "the leaving gas", "is": "a molecule of C₇H₁₂", "lengths_Å": {"H170–C151": 1.09}, "bonded_neighbours_Å": {"C151": "H170 1.09, H158 1.09, H159 1.10, C152 1.50", "C152": "C154 1.34, C151 1.50, C153 1.50", "C154": "H163 1.09, C152 1.34, C155 1.46", "C155": "C157 1.34, C154 1.46, C156 1.50", "C157": "H167 1.08, H168 1.08, C155 1.34", "H170": "C151 1.09"}, "bader_charges_e": {"C151": 0.03, "C152": -0.01, "C154": -0.04, "C155": -0.01, "C157": -0.05, "H170": 0.02}, "homo_lumo_gap_eV": {"r²SCAN+rVV10": 4.32, "HSE06-D3(BJ)": 5.12}}, {"state": "the settled product", "bonded_neighbours_Å": {"Ru150": "H169 1.62, O139 1.95, O135 2.20, N98 2.29", "H169": "Ru150 1.62"}, "bader_charges_e": {"Ru150": 0.81, "H169": -0.29}, "moments_muB": {"cell": 2.0, "Ru150": 1.75, "O139": 0.12}, "gap_eV": {"r²SCAN+rVV10": 1.32, "HSE06-D3(BJ)": 2.74}, "dipole_e_Å": -1.37}], "positions_Å": {"saddle 2": "Ru150 -1.10 16.65 16.00; C151 0.11 16.81 17.81; C152 0.09 15.47 17.30; C153 1.37 14.80 16.90; C154 -1.13 14.71 17.20; C155 -2.42 15.25 17.17; C156 -3.56 14.42 16.70; C157 -2.63 16.68 17.36; H158 1.08 17.30 17.78; H159 -0.49 17.07 18.68; H160 1.21 14.07 16.10; H161 2.11 15.53 16.59; H162 1.76 14.25 17.77; H163 -1.02 13.68 16.86; H164 -3.25 13.43 16.37; H165 -4.07 14.91 15.87; H166 -4.29 14.31 17.50; H167 -2.39 17.15 18.31; H168 -3.58 17.04 16.96; H169 -0.86 18.17 15.46; H170 -0.63 17.93 16.79", "the surface after the step": "N98 -0.16 17.70 12.91; O135 1.83 16.43 14.30; O139 -2.28 16.29 14.35; Ru150 -0.35 16.18 14.82; H169 -0.29 17.48 15.69"}, "notes_on_the_results": {"doubts": ["The bound molecule, or a like form of it, lies on its path, past a saddle at +0.13 eV in r²SCAN+rVV10. That saddle counts in the rate from the gas and in desorption, though another way in might be lower. The top that is given is the highest after it, and its vibrations are estimated.", "The total spin changes between the path's end and the products apart. The crossing between the spin states wasn't calculated, and may lie higher or slow the step.", "At saddle 1 none of the step's own bonds is clearly forming or breaking: each is either well beyond a bond's length or little changed by the unstable mode, in which H169 moves most. So it's either a very loose saddle or that of another motion on the way, such as a group's turning. Values that rest on it are this path's, and a better path may lie lower."]}}, {"sort": "scission of its H–H bond across the fragment's bond to the face", "equation": "Ru(dmpd)* + H₂ → RuH(dmpd)* + H*, with that H on an atom that held the fragment", "reacting_bonds": {"where_the_path's_search_began": "with its hydrogen going to an O atom bonded to one Ru and one Si", "bonds_to_form": ["H170–O139", "Ru150–H169"], "bonds_to_break": ["H169–H170"], "bonds_free_to_break_or_stay": ["Ru150–O139"]}, "outcome": "Two saddles were found on the path. The product has a lower form, which DFT relaxed from another start, and the way to it wasn't calculated. The reaction energy is that form's.", "clusters": "A value “on a cluster” is the slab's in ωB97M-V, plus the named method's less ωB97M-V's on C5H12ORuSi, which is cut from each structure around the reacting atoms, with H on its 5 cut bonds. A gas is its own cluster. Those runs are the DFT code's, all-electron and scalar-relativistic, with the functionals in x2c-TZVPPall with added diffuse functions, and with no counterpoise correction. CCSD(T) is on restricted Hartree–Fock orbitals, with a frozen core and frozen natural orbitals, in x2c-TZVPPall, and MP2 adds the step to x2c-QZVPPall with diffuse functions, without extrapolating. Whatever the cluster leaves out, such as most of a molecule's binding by dispersion, stays the hybrid's. As a test of the cut, the change from r²SCAN+rVV10 to ωB97M-V in the barrier differs by 0.02 eV between cluster and slab, or 3% of that value.", "values": [{"quantity": "barrier, from the bound molecule to the highest saddle", "eV": {"r²SCAN+rVV10": 0.78, "HSE06-D3(BJ)": 0.76, "optB88-vdW": 0.79, "rev-vdW-DF2": 0.78, "ωB97M-V": 0.84}, "agreement": "The slab's 5 methods with dispersion span 0.08 eV, or 10% of r²SCAN+rVV10's value."}, {"quantity": "energy of the highest saddle, from the reactants apart", "eV": {"r²SCAN+rVV10": 0.48, "HSE06-D3(BJ)": 0.47, "optB88-vdW": 0.61, "rev-vdW-DF2": 0.57, "ωB97M-V": 0.58}, "agreement": "The slab's 5 methods with dispersion agree on the sign, and span 0.14 eV, or 29% of r²SCAN+rVV10's value."}, {"quantity": "reaction energy with all the products on the surface, from the reactants apart", "eV": {"r²SCAN+rVV10": -0.14, "HSE06-D3(BJ)": -0.2, "optB88-vdW": 0.0, "rev-vdW-DF2": 0.0, "ωB97M-V": -0.17}, "agreement": "The slab's 5 methods with dispersion span 0.20 eV, or 143% of r²SCAN+rVV10's value."}], "notes": ["Where two minima follow each other on the path, the saddle between them wasn't located. They can differ in conformation or in bonding.", "CCSD(T) on a cluster gave no energy for the surface before the step, the path's start, saddle 1, intermediate 2 and saddle 2. Its T₁ diagnostic of 0.027 is too large for one reference to be trusted."], "states": [{"state": "saddle 1", "is": "a saddle", "energy_eV": 0.48, "lengths_Å": {"H170–O139": 2.81, "Ru150–H169": 2.86, "H169–H170": 0.75, "Ru150–O139": 2.05}, "angles_deg": {"H169–H170–O139": 107, "Ru150–O139–H170": 55, "H170–H169–Ru150": 39, "O139–Ru150–H169": 77}, "imaginary_wavenumber_per_cm": 197, "bonded_neighbours_Å": {"O139": "Si88 1.61, Ru150 2.05", "Ru150": "O139 2.05, C157 2.07, C155 2.08, C151 2.13, C154 2.13, C152 2.14", "H169": "H170 0.75", "H170": "H169 0.75"}, "bader_charges_e": {"O139": -1.49, "Ru150": 0.83, "H169": -0.02, "H170": 0.01, "sum over the atoms from the gas": -0.01}, "gap_eV": {"r²SCAN+rVV10": 2.38, "HSE06-D3(BJ)": 3.71}, "dipole_e_Å": -0.51}, {"state": "the settled product", "bonded_neighbours_Å": {"O139": "H170 1.00, Si88 1.66, Ru150 2.24", "Ru150": "H169 1.68, C157 2.05, C152 2.10, C151 2.11, C155 2.17, C154 2.22, O139 2.24", "H169": "Ru150 1.68", "H170": "O139 1.00"}, "bader_charges_e": {"O139": -1.46, "Ru150": 0.69, "H169": -0.4, "H170": 0.62}, "gap_eV": {"r²SCAN+rVV10": 2.36, "HSE06-D3(BJ)": 3.63}, "dipole_e_Å": -0.98}]}], "rates": {"about": "Rates are by transition-state theory, from each named method's energies on r²SCAN+rVV10's structures, with a value for each temperature. The spread is the range of the methods' logarithms. rev-vdW-DF2 and optB88-vdW are close kin, so their agreement shows little. Gases are ideal, with their translation, rigid rotation, symmetry number and spin. Calculated vibrations are r²SCAN+rVV10's harmonic ones, of the whole molecule and of the surface's light atoms that it engages. A small imaginary one counts as real, and any under 50 cm⁻¹ is raised to that. Estimated vibrations come from a rule of ours, which turns a gas's rigid motions into soft vibrations and is fitted to calculated ones, so their prefactors are only typical ones. On 919 calculated states, most of them outside that fit, it misses the free energy's thermal part by 12% on average (about 13-fold in a rate at 280 °C), and by far more with bulky ligands, so it's shifted to match a like calculated state where there is one. Where H₂ meets a precursor's fragment, the estimate for a top or an added product is instead the median of the like calculated ones, which misses those by 7% on average. Every site is taken to cover 0.2 nm², to match the calculated one, to ignore its neighbours and to trap each molecule that strikes it while it's empty. Desorption follows from that by detailed balance. Where an earlier saddle lies between the gas and the bound molecule, desorption has to cross that too. “At once” marks a constant over kT/h, about 10¹³ s⁻¹, where this theory fails and no spread is given. A reaction's rate is how fast an unreacted site is converted for good, if that were its only reaction. A product can fall back until its by-product leaves, or until a further step uses it up, which is assumed to take a second. Only the time that a site spends unreacted is counted, so a rate can exceed that step's. The rate includes the wait for a molecule, so it can't exceed the collisions, and methods that all reach that limit may still differ on the barrier. Tunnelling, other conformers and a weakly bound molecule's free gliding are left out, so the spread isn't the whole error. These are single steps on an ideal face, and not rates of growth.", "celsius": [150, 250, 350, 450], "gas_pressure_Pa": 10, "log10_collisions_with_a_site_per_second": [5.3, 5.2, 5.2, 5.1], "the_whole_molecule": {"vibrations": "calculated", "entropy_of_adsorption_J_per_mol_K_at_250_C_and_1_bar": -127, "desorption": {"log10_prefactor_per_second_at_250_C": 13.9, "arrhenius_activation_energy_eV_at_250_C": {"r²SCAN+rVV10": 0.42, "rev-vdW-DF2": 0.4, "optB88-vdW": 0.31, "HSE06-D3(BJ)": 0.45, "ωB97M-V": 0.35}, "log10_rate_constant_per_second": {"r²SCAN+rVV10": [8.9, 9.9, 10.5, 11.0], "rev-vdW-DF2": [9.1, 10.0, 10.7, 11.1], "optB88-vdW": [10.2, 10.9, 11.4, 11.7], "HSE06-D3(BJ)": [8.6, 9.6, 10.3, 10.8], "ωB97M-V": [9.8, 10.5, 11.1, 11.5], "spread": [1.6, 1.3, 1.1, 0.9]}}, "log10_share_of_sites_taken_if_it_did_not_react": {"r²SCAN+rVV10": [-8.0, -8.5, -8.9, -9.1], "rev-vdW-DF2": [-9.2, -9.5, -9.6, -9.8], "optB88-vdW": [-9.5, -9.7, -9.9, -10.0], "HSE06-D3(BJ)": [-8.2, -8.7, -9.0, -9.2], "ωB97M-V": [-8.5, -8.9, -9.2, -9.4], "spread": [1.5, 1.2, 1.0, 0.9]}}, "reactions": [{"equation": "Ru(dmpd)* + H₂ → RuH* + Hdmpd", "note": "By r²SCAN+rVV10 at 150 °C its product mostly falls back, so its rate rests on the assumed further step, and would be higher if that is quicker.", "vibrations": "calculated and estimated", "over_its_transition_state_from_the_bound_molecule": {"log10_prefactor_per_second_at_250_C": 13.2, "arrhenius_activation_energy_eV_at_250_C": {"r²SCAN+rVV10": 0.25, "rev-vdW-DF2": 0.21, "optB88-vdW": 0.23, "HSE06-D3(BJ)": 0.24, "ωB97M-V": 0.35}, "log10_rate_constant_per_second": {"r²SCAN+rVV10": [10.2, 10.8, 11.2, 11.4], "rev-vdW-DF2": [10.6, 11.1, 11.5, 11.7], "optB88-vdW": [10.4, 10.9, 11.3, 11.6], "HSE06-D3(BJ)": [10.3, 10.8, 11.2, 11.5], "ωB97M-V": [9.0, 9.8, 10.3, 10.7], "spread": [1.6, 1.3, 1.2, 1.0]}}, "log10_reverse_rate_constant_per_second": {"r²SCAN+rVV10": [12.0, 12.3, 12.5, 12.7], "rev-vdW-DF2": [12.4, 12.6, 12.8, 12.9], "optB88-vdW": [12.1, 12.3, 12.5, 12.7], "HSE06-D3(BJ)": [11.8, 12.1, 12.3, 12.5], "ωB97M-V": [11.5, 11.8, 12.1, 12.3], "spread": [0.9, 0.8, 0.7, 0.6]}, "desorption_of_its_by_product": {"log10_prefactor_per_second_at_250_C": 20.8, "arrhenius_activation_energy_eV_at_250_C": {"r²SCAN+rVV10": 2.8, "rev-vdW-DF2": 2.95, "optB88-vdW": 2.93, "HSE06-D3(BJ)": 2.47, "ωB97M-V": 2.41}, "log10_rate_constant_per_second": {"r²SCAN+rVV10": [-12.5, -6.1, -1.8, 1.3], "rev-vdW-DF2": [-14.3, -7.6, -3.0, 0.2], "optB88-vdW": [-14.0, -7.4, -2.9, 0.4], "HSE06-D3(BJ)": [-8.6, -3.0, 0.8, 3.6], "ωB97M-V": [-7.9, -2.4, 1.3, 4.0], "spread": [6.4, 5.2, 4.3, 3.8]}}, "log10_rate_of_first_reaching_its_product_per_site_per_second": {"r²SCAN+rVV10": [0.9, 1.3, 1.6, 1.8], "rev-vdW-DF2": [-0.1, 0.6, 1.0, 1.2], "optB88-vdW": [0.5, 0.9, 1.2, 1.4], "HSE06-D3(BJ)": [0.3, 0.9, 1.2, 1.5], "ωB97M-V": [0.4, 0.8, 1.1, 1.3], "spread": [1.0, 0.7, 0.6, 0.6]}, "log10_rate_per_site_per_second_if_it_were_the_only_reaction": {"r²SCAN+rVV10": [-9.8, -10.0, -10.2, -9.0], "rev-vdW-DF2": [-11.0, -11.0, -11.0, -10.5], "optB88-vdW": [-11.2, -11.1, -11.1, -10.5], "HSE06-D3(BJ)": [-9.7, -9.9, -9.2, -6.6], "ωB97M-V": [-11.0, -11.0, -9.6, -7.0], "spread": [1.5, 1.2, 1.9, 3.9]}}, {"equation": "Ru(dmpd)* + H₂ → RuH(dmpd)* + H*, with that H on an atom that held the fragment", "note": "By r²SCAN+rVV10 at 150 °C its product mostly falls back, so its rate rests on the assumed further step, and would be higher if that is quicker.", "vibrations": "calculated", "over_its_transition_state_from_the_bound_molecule": {"log10_prefactor_per_second_at_250_C": 14.7, "log10_rate_constant_per_second": {"r²SCAN+rVV10": [5.7, 7.4, 8.6, 9.4], "rev-vdW-DF2": [5.7, 7.4, 8.6, 9.5], "optB88-vdW": [5.6, 7.3, 8.5, 9.4], "HSE06-D3(BJ)": [6.0, 7.6, 8.8, 9.6], "ωB97M-V": [5.0, 6.8, 8.1, 9.0], "spread": [1.0, 0.8, 0.7, 0.6]}}, "log10_rate_per_site_per_second_if_it_were_the_only_reaction": {"r²SCAN+rVV10": [-11.1, -11.1, -11.1, -11.1], "rev-vdW-DF2": [-12.6, -12.3, -12.2, -12.0], "optB88-vdW": [-12.7, -12.4, -12.2, -12.1], "HSE06-D3(BJ)": [-10.3, -10.4, -10.5, -10.6], "ωB97M-V": [-10.7, -10.7, -10.8, -10.9], "spread": [2.4, 2.0, 1.7, 1.5]}}]}, "notes_on_the_results": {"doubts": ["The crystal's own narrow channels run straight through the slab, to its held back. Its lowest empty level lies at its back."]}, "run_times": ["r²SCAN+rVV10 relaxation, with the learned potential PET-MAD choosing the steps, 19 runs (151 to 170 atoms): 64 to 579 s each on 16 vCPUs (AMD EPYC, Intel Xeon).", "r²SCAN+rVV10 single point, with a search for lower electronic states, 38 runs (151 to 170 atoms): 112 to 711 s each on 16 vCPUs (AMD EPYC, Intel Xeon).", "r²SCAN+rVV10 relaxation of a molecule in the DFT code, with the learned potential PET-MAD choosing the steps, 3 runs (2 to 19 atoms): 13 to 28 s each on 8 vCPUs (AMD EPYC).", "r²SCAN+rVV10 single point of a molecule in the DFT code, with a search for lower electronic states, 3 runs (2 to 19 atoms): 18 to 71 s each on 8 vCPUs (AMD EPYC).", "search for the step's paths with the learned potential PET-MAD and D3(BJ), 2 runs (170 atoms): 3,274 to 7,730 s each on 16 vCPUs (AMD EPYC, Intel Xeon).", "first guesses at the step's saddles with the learned potential PET-MAD and D3(BJ), 2 runs (170 atoms): 440 to 482 s each on 16 vCPUs (AMD EPYC, Intel Xeon).", "searches for saddles and their ends with a learned potential, and not DFT, 6 runs (170 atoms): 8 to 423 s each on one shared H100.", "turning groups about their bonds, with no energies, 2 runs: 3 to 5 s each on 4 vCPUs (AMD EPYC).", "checks of the proposed structures with the learned potential PET-MAD and D3(BJ), 2 runs (170 atoms): 934 to 1,049 s each on 8 vCPUs (AMD EPYC).", "r²SCAN+rVV10 search for saddles and their ends in the DFT code, with the learned potential PET-MAD choosing the steps, 4 runs (170 atoms): 990 to 1,980 s each on 32 vCPUs (AMD EPYC, Intel Xeon).", "anneals by molecular dynamics, and relaxations with a learned potential, and not DFT, 4 runs (151 to 170 atoms): 27 to 65 s each on one shared H100.", "rev-vdW-DF2 single point of a molecule in the DFT code, with a search for lower electronic states, 3 runs (2 to 19 atoms): 10 to 74 s each on 8 vCPUs (AMD EPYC, Intel Xeon).", "optB88-vdW single point of a molecule in the DFT code, with a search for lower electronic states, 3 runs (2 to 19 atoms): 10 to 73 s each on 8 vCPUs (AMD EPYC, Intel Xeon).", "HSE06-D3(BJ) single point of a molecule in the DFT code, with a search for lower electronic states, 3 runs (2 to 19 atoms): 9 to 93 s each on 8 vCPUs (AMD EPYC, Intel Xeon).", "ωB97M-V single point of a molecule in the DFT code, with a search for lower electronic states, 3 runs (2 to 19 atoms): 25 to 194 s each on 8 vCPUs (AMD EPYC).", "rev-vdW-DF2 single point, with a search for lower electronic states, 4 runs (151 to 170 atoms): 66 to 189 s each on 16 vCPUs (AMD EPYC, Intel Xeon).", "optB88-vdW single point, with a search for lower electronic states, 4 runs (151 to 170 atoms): 75 to 233 s each on 16 vCPUs (AMD EPYC, Intel Xeon).", "HSE06-D3(BJ) single point, with a search for lower electronic states, 4 runs (151 to 170 atoms): 219 to 1,082 s each on 16 vCPUs (AMD EPYC, Intel Xeon).", "ωB97M-V single point, with a search for lower electronic states, 3 runs (151 to 170 atoms): 1,637 to 1,746 s each on 16 vCPUs (AMD EPYC).", "rev-vdW-DF2 single points on 5 structures in the DFT code, with a search for lower electronic states (170 atoms): 379 s on 16 vCPUs (AMD EPYC).", "optB88-vdW single points on 5 structures in the DFT code, with a search for lower electronic states (170 atoms): 522 s on 16 vCPUs (AMD EPYC).", "HSE06-D3(BJ) single points on 5 structures in the DFT code, with a search for lower electronic states (170 atoms): 1,794 s on 16 vCPUs (AMD EPYC).", "a run of the DFT code that needed more memory, 3 runs (151 to 170 atoms): 1,738 to 5,181 s each on 16 vCPUs (AMD EPYC, Intel Xeon).", "ωB97M-V single points on 5 structures in the DFT code, with a search for lower electronic states (170 atoms): 10,932 s on 32 vCPUs (Intel Xeon).", "rev-vdW-DF2 single points on 6 structures in the DFT code, with a search for lower electronic states, 2 runs (170 atoms): 477 to 748 s each on 16 vCPUs (AMD EPYC, Intel Xeon).", "optB88-vdW single points on 6 structures in the DFT code, with a search for lower electronic states, 2 runs (170 atoms): 509 to 552 s each on 16 vCPUs (AMD EPYC, Intel Xeon).", "HSE06-D3(BJ) single points on 6 structures in the DFT code, with a search for lower electronic states, 2 runs (170 atoms): 3,055 to 3,594 s each on 16 vCPUs (AMD EPYC, Intel Xeon).", "ωB97M-V single points on 6 structures in the DFT code, with a search for lower electronic states (170 atoms): 6,789 s on 32 vCPUs (Intel Xeon).", "rev-vdW-DF2 single points on 3 structures in the DFT code, with a search for lower electronic states (170 atoms): 253 s on 16 vCPUs (Intel Xeon).", "optB88-vdW single points on 3 structures in the DFT code, with a search for lower electronic states (170 atoms): 375 s on 16 vCPUs (Intel Xeon).", "HSE06-D3(BJ) single points on 3 structures in the DFT code, with a search for lower electronic states (170 atoms): 1,016 s on 16 vCPUs (AMD EPYC).", "ωB97M-V single points on 3 structures in the DFT code, with a search for lower electronic states (170 atoms): 4,505 s on 16 vCPUs (AMD EPYC).", "ωB97M-V single point, with a search for lower electronic states (151 atoms): 1,893 s on 32 vCPUs (AMD EPYC).", "ωB97M-V single points on 6 structures in the DFT code, with a search for lower electronic states (170 atoms): 10,351 s on 16 vCPUs (AMD EPYC).", "r²SCAN+rVV10 force constants by finite differences in the DFT code, 15 runs (151 to 170 atoms): 141 to 1,633 s each on 16 vCPUs (AMD EPYC, Intel Xeon).", "r²SCAN+rVV10 force constants by finite differences in the DFT code, 2 runs (2 to 19 atoms): 25 to 1,063 s each on 8 vCPUs (AMD EPYC, Intel Xeon).", "single points of a molecule or a capped cluster in HSE06-D3(BJ), ωB97M-V, r²SCAN+rVV10, in a triple-zeta basis, in the DFT code, 7 runs (2 to 20 atoms): 5 to 165 s each on 8 vCPUs (AMD EPYC, Intel Xeon).", "CCSD(T) of a molecule or a capped cluster in a triple-zeta basis, with MP2 in a quadruple-zeta one, in the DFT code, 6 runs (18 to 20 atoms): 161 to 721 s each on 16 vCPUs (AMD EPYC, Intel Xeon).", "CCSD(T) of a molecule or a capped cluster in a triple-zeta basis, with MP2 in a quadruple-zeta one, in the DFT code (2 atoms): 5 s on 8 vCPUs (AMD EPYC)."]}